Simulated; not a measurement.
{"formula": "Ti3Mn2Fe", "space_group": "P4/mmm", "property": "relaxed structure and formation energy", "method": {"name": "r²SCAN", "program": "dft", "known_error": "On magnetic metals in our tests, it missed measured formation enthalpies by 0.08 eV per atom and volumes by 2% on average. Its competing phases and elements may have used any of our builds. Put on one zero, their energies agreed within 0.13 meV per atom in nine of ten, but about one magnetic run in fifty ended in another state."}, "notes": ["A learned potential took the relaxation's first steps, and DFT finished it. No distortion of lower symmetry was looked for, except any that an order of spins or orbitals brings, so the crystal may be unstable against one.", "The hull is built from a list of measured and predicted phases of these elements, in the same method. Most of those were relaxed by a learned potential and then loosely by DFT, which in a few left the potential's cell as it was.", "In our tests the cohesive energies of 22 transition metals missed by 0.4 eV per atom on average, and a compound carries its elements' errors in proportion.", "The states at the Fermi level are averaged over about 0.1 eV.", "A label such as Ti1 counts that element's sites, in the structure's order.", "The formation energy is relative to ω-Ti (lower in r²SCAN than its usual form), antiferromagnetic δ-Mn (lower in r²SCAN than its usual form) and ferromagnetic bcc Fe.", "Our list of phases has no other structure of this formula, so none was compared.", "r²SCAN puts the magnetic metals Cr, Fe and Co too low in energy beside many of their compounds, so one that has been made can seem unstable, most of all where that element is among its competing phases. In our tests, the formation energies of CoSb, Co₂P, Zr₂Co, HfCo₂, FeGe, FeSi and Cr₃Si lay about 0.1 to 0.2 eV per atom above measured ones, but those of Pt's alloys with Cr or Fe (CrPt₃, FePt, FePt₃ and Fe₃Pt) lay about as far below.", "r²SCAN can give a metal moments that are too large, or that the real one lacks, and can choose the wrong order."], "structure": {"cell": {"a": 3.004, "c": 9.026}, "sites": [["Ti", "1a", 0, 0, 0], ["Ti", "2g", 0, 0, 0.3377], ["Mn", "2h", 0.5, 0.5, 0.1666], ["Fe", "1d", 0.5, 0.5, 0.5]], "relaxed_in": "r²SCAN", "before_relaxation": {"source": "a calculated one from the Alexandria database", "space_group": "P4/mmm", "cell": {"a": 2.974, "c": 8.919}, "sites": [["Ti", "1a", 0, 0, 0], ["Ti", "2g", 0, 0, 0.3341], ["Mn", "2h", 0.5, 0.5, 0.1673], ["Fe", "1d", 0.5, 0.5, 0.5]]}}, "values": {"formation_energy_eV_per_atom": -0.155, "energy_above_hull_meV_per_atom": 5, "cohesive_energy_eV_per_atom": 4.35, "band_gap_eV": 0.0, "states_at_fermi_level_per_eV_per_atom": 0.71, "unenhanced_sommerfeld_coefficient_mJ_per_K2_per_mol_of_atoms": 1.67, "density_g_per_cm3": 6.31, "volume_Å3_per_atom": 13.57, "magnetic_order": "ferrimagnetic", "kind_of_order_is_decided_in_this_method": true, "net_moment_μB_per_formula_unit": 2.05, "dimensions_of_bonding": 3, "is_polar": false, "nearest_neighbours_Å": {"Ti–Fe": 2.58, "Ti–Mn": 2.6}, "neighbours": {"Ti1": "8 Mn at 2.60 Å and 6 Ti (4 at 3.00 and 2 at 3.05 Å)", "Ti2": "4 Fe at 2.58 Å, 4 Mn at 2.63 Å and 6 Ti (1 at 2.93, 4 at 3.00 and 1 at 3.05 Å)", "Mn": "8 Ti (4 at 2.60 and 4 at 2.63 Å), 5 Mn (4 at 3.00 and 1 at 3.01 Å) and 1 Fe at 3.01 Å", "Fe": "8 Ti at 2.58 Å, 4 Fe at 3.00 Å and 2 Mn at 3.01 Å"}, "lowest_mixture_of_other_formulas": [{"formula": "TiMn", "space_group": "Pm-3m", "share_of_atoms": 0.6, "formation_energy_eV_per_atom": -0.124, "structure_is_by_analogy": true}, {"formula": "Ti6MnFe5", "space_group": "Cmmm", "share_of_atoms": 0.4, "formation_energy_eV_per_atom": -0.215, "structure_is_from": "Alexandria"}], "energy_above_that_mixture_meV_per_atom": 5}, "notes_on_the_results": {"notes": ["The relaxed crystal is itself among the listed phases, one from Alexandria."]}, "run_times": {"relaxation_and_ground_state": ["The learned potential PET-OMat, first guess at the structure, which DFT may not use (6 atoms): 10 s on 4 vCPUs (AMD EPYC).", "r²SCAN single point, 3 runs (6 atoms, spin-polarised): from 24 s (588 k-points, light settings) to 81 s (128 k-points) on 4 vCPUs (AMD EPYC), summing to 2.2 min.", "r²SCAN relaxation, 4 runs (6 atoms, spin-polarised): from 14 s (486 k-points, 8 steps) to 23 s (392 k-points, 13 steps) on 16 vCPUs (AMD EPYC), summing to 70 s.", "r²SCAN single point, 34 runs: from 5 s (6 atoms, 486 k-points, light settings) to 29 s (6 atoms, 1,024 k-points, spin-polarised) on 4 vCPUs (AMD EPYC), summing to 9.9 min.", "r²SCAN single point, 13 runs (12 atoms, spin-polarised, light settings): from 10 s (294 k-points) to 19 s (400 k-points) on 16 vCPUs (AMD EPYC), summing to 3.1 min.", "r²SCAN single point with band energies (6 atoms, 1,024 k-points, bands at 247 k-points, spin-polarised): 15 s on 16 vCPUs (AMD EPYC).", "Together these used 2.0 vCPU-hours."]}}